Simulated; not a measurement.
{"formula": "Gd2Zr2O7", "space_group": "P2_1/c", "property": "electric field gradients and quadrupole couplings", "method": {"name": "r²SCAN", "program": "dft", "known_error": "In our tests on 74 crystals, none a known magnet or with a U, 83 quadrupole couplings lay typically 10% from the measured ones, but small ones can be far off, and in four salts with nearly degenerate d orbitals Fe's Mössbauer splittings were mostly 1.6 to 3 times too large."}, "notes": ["The gradients are for atoms at rest. Vzz is the tensor's principal value of largest size. A coupling is the size of eQVzz/h, for the isotope's tabulated quadrupole moment Q (Stone, IAEA, INDC(NDS)-0833, 2021). A site's number counts its element's sites in the structure's order.", "Spin–orbit coupling is left out, which can move the gradients at and beside Gd. In our tests it moved some heavy elements' by next to nothing, and Bi's in Bi₂Se₃ by over half.", "The gradient at Gd1 and Gd2 is less sure than the known error says: in our tests on three metals, Gd's was 0.4 to 1.6 times the measured one.", "The gradients are those of the magnetic state, whose order, uneven filling of the orbitals or slight distortion can give a site a gradient or an asymmetry that the structure's symmetry forbids. Where it makes a site's atoms differ, the largest is given. An NQR line leaves out the hyperfine field of that order, which would split it.", "The remaining notes are on the crystal's structure and ground state.", "The gap in r²SCAN is typically 20 to 30% too narrow, by our tests.", "r²SCAN can choose the wrong magnetic order, or give one to a crystal that really has none."], "caution": "Some of these results are doubtful; see the notes after them.", "structure": {"cell": {"a": 7.233, "b": 6.779, "c": 12.784, "beta": 105.23}, "sites": [["Gd", "4e", 0.0299, 0.0926, 0.3591], ["Gd", "4e", 0.1796, 0.138, 0.1111], ["Zr", "4e", 0.307, 0.5888, 0.3884], ["Zr", "4e", 0.4414, 0.6084, 0.1066], ["O", "4e", 0.0654, 0.7366, 0.8286], ["O", "4e", 0.0872, 0.0854, 0.9212], ["O", "4e", 0.1812, 0.0518, 0.5425], ["O", "4e", 0.2976, 0.1406, 0.2951], ["O", "4e", 0.3107, 0.5959, 0.232], ["O", "4e", 0.4088, 0.5796, 0.5759], ["O", "4e", 0.453, 0.6592, 0.9394]], "relaxed_in": "r²SCAN", "starting_structure": "a calculated one from the Materials Project"}, "values": {"sites": {"Gd1": {"Vzz_1e21_V_per_m2": -13.2, "asymmetry": 0.16, "isotope": "155Gd", "quadrupole_coupling_size_MHz": 406, "highest_NQR_line_MHz": 204}, "Gd2": {"Vzz_1e21_V_per_m2": 20.3, "asymmetry": 0.92, "isotope": "155Gd", "quadrupole_coupling_size_MHz": 622, "highest_NQR_line_MHz": 352}, "Zr1": {"Vzz_1e21_V_per_m2": 9.64, "asymmetry": 0.3, "isotope": "91Zr", "quadrupole_coupling_size_MHz": 41.0, "highest_NQR_line_MHz": 12.1}, "Zr2": {"Vzz_1e21_V_per_m2": -7.8, "asymmetry": 0.98, "isotope": "91Zr", "quadrupole_coupling_size_MHz": 33.2, "highest_NQR_line_MHz": 8.81}, "O1": {"Vzz_1e21_V_per_m2": -2.06, "asymmetry": 0.77, "Vzz_axis": "at 81° to its shortest bond (to Zr)", "isotope": "17O", "quadrupole_coupling_size_MHz": 1.28, "highest_NQR_line_MHz": 0.351}, "O2": {"Vzz_1e21_V_per_m2": 1.57, "asymmetry": 0.49, "Vzz_axis": "at 28° to its shortest bond (to Zr)", "isotope": "17O", "quadrupole_coupling_size_MHz": 0.972, "highest_NQR_line_MHz": 0.279}, "O3": {"Vzz_1e21_V_per_m2": 1.61, "asymmetry": 0.5, "Vzz_axis": "at 49° to its shortest bond (to Zr)", "isotope": "17O", "quadrupole_coupling_size_MHz": 0.994, "highest_NQR_line_MHz": 0.285}, "O4": {"Vzz_1e21_V_per_m2": 1.54, "asymmetry": 0.63, "Vzz_axis": "at 89° to its shortest bond (to Zr)", "isotope": "17O", "quadrupole_coupling_size_MHz": 0.956, "highest_NQR_line_MHz": 0.269}, "O5": {"Vzz_1e21_V_per_m2": 1.73, "asymmetry": 0.93, "Vzz_axis": "at 46° to its shortest bond (to Zr)", "isotope": "17O", "quadrupole_coupling_size_MHz": 1.07, "highest_NQR_line_MHz": 0.286}, "O6": {"Vzz_1e21_V_per_m2": 2.32, "asymmetry": 0.66, "Vzz_axis": "at 54° to its shortest bond (to Zr)", "isotope": "17O", "quadrupole_coupling_size_MHz": 1.44, "highest_NQR_line_MHz": 0.402}, "O7": {"Vzz_1e21_V_per_m2": -2.66, "asymmetry": 0.23, "Vzz_axis": "at 83° to its shortest bond (to Zr)", "isotope": "17O", "quadrupole_coupling_size_MHz": 1.65, "highest_NQR_line_MHz": 0.489}}}, "ground_state": {"method": "r²SCAN", "program": "dft", "energy_above_hull_meV_per_atom": 98, "magnetic_order": "ferrimagnetic", "kind_of_order_is_decided_in_this_method": false}, "notes_on_the_results": {"notes": ["By Löwdin's projections, O1's p orbital along the axis of Vzz holds 1.68 electrons, and the two across it 1.65 each on average; O6's p orbital along the axis of Vzz holds 1.66 electrons, and the two across it 1.69 each on average; O7's p orbital along the axis of Vzz holds 1.71 electrons, and the two across it 1.64 each on average. These counts move charge from anions to cations, so they compare only between sites with like neighbours, and to about 0.03 electron. In our tests an imbalance of under 0.2 electron followed the gradient poorly.", "Where the asymmetry is near 1, Vzz's sign and axis say little.", "The remaining notes are on the crystal's structure and ground state.", "The crystal's relaxation moved far from the starting structure.", "Another structure of this formula, one from the Materials Project in space group Fd-3m, lies 79 meV per atom below the crystal.", "The magnetic order is undecided, since the lowest states are too close to rank with confidence. Its opposed Gd moments are equal, as in an antiferromagnet, and it counts as ferrimagnetic only because no symmetry relates their sites."]}, "run_times": {"this_property": ["r²SCAN single point with electric field gradients (44 atoms, 72 k-points, spin-polarised): 59 s on 16 vCPUs (AMD EPYC).", "r²SCAN single point (44 atoms, 72 k-points, spin-polarised): 76 s on 16 vCPUs (AMD EPYC).", "Together these used 36 vCPU-minutes."]}}